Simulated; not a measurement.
{"formula": "LiVO2", "space_group": "C2/m", "property": "electric field gradients and quadrupole couplings", "method": {"name": "r²SCAN+U (U = 1 eV on V)", "program": "dft", "known_error": "In our tests on 74 crystals, none a known magnet or with a U, 83 quadrupole couplings lay typically 10% from the measured ones, but small ones can be far off, and in four salts with nearly degenerate d orbitals Fe's Mössbauer splittings were mostly 1.6 to 3 times too large."}, "notes": ["The gradients are for atoms at rest. Vzz is the tensor's principal value of largest size. A coupling is the size of eQVzz/h, for the isotope's tabulated quadrupole moment Q (Stone, IAEA, INDC(NDS)-0833, 2021).", "The gradients are those of the magnetic state, whose order, uneven filling of the orbitals or slight distortion can give a site a gradient or an asymmetry that the structure's symmetry forbids. Where it makes a site's atoms differ, the largest is given. An NQR line leaves out the hyperfine field of that order, which would split it.", "The remaining notes are on the crystal's structure and ground state.", "In our tests on oxides, the gap in r²SCAN with a U missed measured ones by 0.5 eV on average, and was about as often too wide as too narrow.", "r²SCAN+U can choose the wrong magnetic order, or give one to a crystal that really has none.", "With a U, an order of the d orbitals can distort a crystal far more than it really does."], "caution": "Some of these results are doubtful; see the notes after them.", "values": {"sites": {"Li": {"Vzz_1e21_V_per_m2": 0.033, "asymmetry": 0.11, "isotope": "7Li", "quadrupole_coupling_size_MHz": 0.032, "highest_NQR_line_MHz": 0.016}, "V": {"Vzz_1e21_V_per_m2": 6.24, "asymmetry": 0.84, "Vzz_axis": "at 53° to its shortest bond (to O)", "isotope": "51V", "quadrupole_coupling_size_MHz": 7.84, "highest_NQR_line_MHz": 1.55}, "O": {"Vzz_1e21_V_per_m2": -0.72, "asymmetry": 0.9, "isotope": "17O", "quadrupole_coupling_size_MHz": 0.444, "highest_NQR_line_MHz": 0.119}}}, "structure": {"cell": {"a": 5.087, "b": 2.905, "c": 5.153, "beta": 110.09}, "sites": [["Li", "2a", 0, 0, 0], ["V", "2d", 0, 0.5, 0.5], ["O", "4i", 0.2402, 0, 0.7315]], "relaxed_in": "r²SCAN+U (U = 1 eV on V)", "starting_structure": "a calculated one from the Materials Project"}, "ground_state": {"method": "r²SCAN+U", "program": "dft", "energy_above_hull_meV_per_atom": 0, "magnetic_order": "antiferromagnetic", "kind_of_order_is_decided_in_this_method": false}, "notes_on_the_results": {"notes": ["By Löwdin's projections, V's d orbitals hold 3.36 electrons, and dxy + dx²−y² − (dxz + dyz)/2 − dz² is +0.41, with z along the axis of Vzz. These counts move charge from anions to cations, so they compare only between sites with like neighbours, and to about 0.03 electron. A positive imbalance makes Vzz more positive, but uneven p orbitals, which aren't counted, often outweigh it.", "Where the asymmetry is near 1, Vzz's sign and axis say little.", "The remaining notes are on the crystal's structure and ground state.", "The crystal's relaxation began in space group R-3m with 4 atoms in the primitive cell, and didn't keep that symmetry.", "The magnetic order is undecided, since the states that were compared may fill their orbitals differently.", "The electrons with a U may settle in several states, and this is the lowest that a search found in this cell."]}, "run_times": {"this_property": ["r²SCAN+U single point with electric field gradients (8 atoms, 560 k-points, spin-polarised): 6 s on 16 vCPUs (AMD EPYC).", "r²SCAN+U single point (8 atoms, 560 k-points, spin-polarised): 8 s on 16 vCPUs (AMD EPYC).", "Together these used 3.7 vCPU-minutes."]}}